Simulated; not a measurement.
{"film": "amorphous In–Ga oxide (In:Ga = 2:1)", "defect": "one H in an oxygen vacancy", "method": "Plane-wave PAW DFT in VASP 6.6.1, with the potentials In_d, Ga_d_GW, Zn, O and H, at 450 eV, in a periodic amorphous cell of about 72 metal atoms, made self-consistent at the one k-point (¼, ¼, ¼). Each run begins with a rough one in PBEsol, which in a charged cell gives a BRMIX warning, as it starts from neutral atoms. Every run is a single point at a structure that r²SCAN relaxed in our DFT code, in a cell that a learned potential had quenched. A defect's structure is a minimum from a search about one site. It needn't be the lowest there, nor its charge the stable one. The cell has one defect for about 100 O, and a uniform background cancels any charge. Its O are matched to the perfect film's by the least movement, which also names any vacant site, and a distance from the defect is from the nearest of that site and its H. r²SCAN and LAK are meta-GGAs, and HSE06 is a screened hybrid. A quadrupole coupling, as NMR sees it, is C_Q = eQV_zz/h, where V_zz is the largest principal value in size of the electric field gradient at the nucleus, with the atoms at rest and no spin. η is that tensor's asymmetry, from 0 to 1, and near 1 the sign of C_Q means little. Q is 2.85783 for ²H, −25.58 for ¹⁷O, 772 for ¹¹⁵In, 107 for ⁷¹Ga and 122 for ⁶⁷Zn, in mb (Pyykkö, Mol. Phys. 116, 1328, 2018), the last good to 8%. The cores are frozen, so their polarisation is left out. The atoms described are any H, any hydroxyl's O, the nearest metal to any H on metal and, where electrons are trapped, the nearby metal or pair of metals whose spheres gain most s electrons in r²SCAN. Beside an H, those must also match the metals that hold the electrons in our DFT code. If that leaves no O or no metal, the most changed one is added, which is that within 4 Å whose 1s level the defect moves most, up or down. In, Ga and Zn count as bonded to O within 2.65, 2.35 and 2.5 Å, and to H within 2.45, 2.2 and 2.25, and H to O within 1.3.", "film's_making": "The film is modelled by 8 cubic, periodic and stoichiometric cells of 180 atoms, with no surface and no hydrogen of their own. A learned potential cooled each from a melt, at 10 K/ps from 1,900 to 700 K, at no pressure. r²SCAN relaxed the cells to zero pressure, though a cube keeps a shear stress of about 1 GPa, and aged them: it put a vacancy (neutral, and +2) or a proton at each O, or a hydride beside each metal atom, relaxed, undid that and relaxed again, and kept any form that was over 0.04 eV lower with no O–O or metal–metal bond. A wider search can still find lower ones. A sputtered or ALD film isn't made so, and its structure may differ.", "known_errors": "Against PySCF's r²SCAN with all electrons in 11 small molecules, the gradients at In, Ga and Zn were on average 10 to 12% too small with the usual potentials, and 2 to 4% with semicore ones, which free the next s and p shells. With either they were about 4% too small at O, and 3% too large at H. In four cells of amorphous InGaZnO₄, semicore potentials raised In's by 10%, Ga's by 9% and Zn's by 4%. No value here is corrected for that. In five defects' cells with the usual potentials, a cutoff of 600 eV or four k-points moved an element's in r²SCAN by under 1% on average. No larger cell was tried, and no second code has repeated a film.", "lab_check": "Against seven measured couplings of Zn, Ga and O in crystalline oxides and hydroxides, r²SCAN's median miss was 20%, which misses our bar of 15%, LAK's 20% and HSE06's 18%. r²SCAN's were 20 to 26% too small at three Ga, 43% at the one Zn, and up to 17% too large at three O. With semicore potentials, which we tried afterwards, its median miss was 18%. We found none at In or H, or in a film.", "series": "Quadrupole couplings: single H atoms in oxygen vacancies in amorphous In–Ga oxide (In:Ga = 2:1)", "cell": {"name": "cell 1, site 159", "atoms_with_no_defect": "In48 Ga24 O108", "side_Å": 13.25, "film's_density_g/cm³": 6.44}, "charge": "−1", "hydrogen_is": "H on metal", "metals_about_the_vacant_site_in_the_perfect_film": "In2Ga", "atoms_within_4_Å_of_the_defect_or_described_below,_by_their_numbers_in_this_cell,_xyz_in_Å": "the vacant site: 0.01 0.23 -0.02; H 179: 0.00 0.00 0.00; In 17: 1.29 0.09 1.24; In 23: -0.98 -1.72 -0.44; O 112: -0.03 2.81 0.94; O 84: -2.04 1.77 -1.05; O 103: -0.63 -2.16 1.72; O 133: 2.89 0.35 -0.29; Ga 50: -0.60 2.97 -0.83; O 139: 0.79 -2.82 -0.55; O 102: -2.90 -0.96 -0.03; O 154: 0.78 2.41 -2.02; O 175: -1.50 -1.13 -2.41; O 152: -2.34 1.06 1.86; Ga 70: 2.38 1.54 -1.67; Ga 49: -3.13 0.88 0.19; O 121: 0.46 -0.07 3.20; O 163: 2.50 -1.64 1.43; In 31: -1.57 -0.51 2.92; O 127: 2.37 1.65 2.14; In 1: 1.29 -3.38 1.43; In 27: -1.59 5.32 -1.53", "about_this_form": ["A wider search in r²SCAN has since found a lower form at this site and charge.", "In r²SCAN this form's highest filled level lies over the conduction edge or within 0.3 eV of it, so in a larger cell the band may take its electrons.", "Its H is bonded as at charge +1, and metals nearby trap the two further electrons. Except in Ga-rich films with no In, such forms nearly always lie over their site's form at +1 in HSE06, even with the Fermi level at the conduction edge."], "nuclei": [{"nucleus": "²H of atom 179", "is": "an H on metal", "neighbours_(and_how_many_O_each_metal_has)": "In at 1.79 Å (4 O), In at 2.02 Å (5 O); nearest O at 2.83 and 2.90 Å", "C_Q_MHz": {"r²SCAN": 0.057, "LAK": 0.059, "HSE06": 0.058}, "η": {"r²SCAN": 0.32, "LAK": 0.32, "HSE06": 0.32}}, {"nucleus": "¹⁷O of atom 152", "is": "the most changed O within 4 Å", "neighbours_(and_how_many_O_each_metal_has)": "Ga at 1.86 Å (4 O), In at 2.04 Å (5 O), In at 2.13 Å (6 O)", "from_the_defect_Å": 3.12, "in_the_perfect_film": "Ga at 1.88 Å (5 O), In at 2.02 Å (5 O), In at 2.14 Å (6 O)", "moved_from_there_Å": 0.15, "in_the_perfect_film_in_r²SCAN": {"C_Q_MHz": 5.52, "η": 0.63}, "C_Q_MHz": {"r²SCAN": 5.38, "LAK": 4.96, "HSE06": 5.65}, "η": {"r²SCAN": 0.75, "LAK": 0.81, "HSE06": 0.71}}, {"nucleus": "¹¹⁵In of atom 17", "is": "the nearest metal to an H on metal", "neighbours": "O at 2.10, 2.12, 2.13 and 2.23 Å; H at 1.79 Å; nearest metal In at 3.27 Å", "from_the_defect_Å": 1.79, "in_the_perfect_film": "O at 2.02, 2.07, 2.09, 2.14 and 2.26 Å; nearest metal In at 3.21 Å", "moved_from_there_Å": 0.25, "in_the_perfect_film_in_r²SCAN": {"C_Q_MHz": 121, "η": 0.69}, "C_Q_MHz": {"r²SCAN": -200, "LAK": -199, "HSE06": -209}, "η": {"r²SCAN": 0.59, "LAK": 0.59, "HSE06": 0.61}}, {"nucleus": "¹¹⁵In of atom 27", "is": "a metal with a share of the trapped electrons", "neighbours": "O at 2.14, 2.18, 2.32, 2.33 and 2.36 Å; nearest metal Ga at 2.64 Å", "from_the_defect_Å": 5.54, "in_the_perfect_film": "O at 2.04, 2.07, 2.11, 2.16 and 2.24 Å; nearest metal Ga at 3.15 Å", "moved_from_there_Å": 0.16, "s_electrons_gained_in_r²SCAN": 0.1, "in_the_perfect_film_in_r²SCAN": {"C_Q_MHz": 218, "η": 0.58}, "C_Q_MHz": {"r²SCAN": -314, "LAK": -331, "HSE06": -339}, "η": {"r²SCAN": 0.35, "LAK": 0.33, "HSE06": 0.34}}, {"nucleus": "⁷¹Ga of atom 50", "is": "a metal with a share of the trapped electrons", "neighbours": "O at 1.86, 1.89 and 1.90 Å; nearest metal In at 2.64 Å", "from_the_defect_Å": 2.92, "in_the_perfect_film": "O at 1.83, 1.84, 1.85 and 1.85 Å; nearest metal Ga at 3.08 Å", "moved_from_there_Å": 1.09, "s_electrons_gained_in_r²SCAN": 0.09, "in_the_perfect_film_in_r²SCAN": {"C_Q_MHz": -9.3, "η": 0.79}, "C_Q_MHz": {"r²SCAN": -8.4, "LAK": -9.9, "HSE06": -9.3}, "η": {"r²SCAN": 0.49, "LAK": 0.48, "HSE06": 0.51}}], "other_atoms_within_4_Å": {"columns": "the atom (and its neighbours), its distance from the defect in Å, C_Q in MHz in the perfect film in r²SCAN, the same here in r²SCAN, LAK and HSE06, and η here in r²SCAN", "rows": ["In 23 (5 O and 1 H, was 6 O) 2.02 113 -231 -228 -245 0.78", "O 112 (In2Ga) 2.75 5.80 4.07 3.82 4.30 0.13", "O 84 (InGa2) 2.76 5.26 4.96 4.62 5.22 0.14", "O 103 (In4) 2.84 -2.00 1.93 1.80 2.10 0.57", "O 133 (In3Ga) 2.89 -2.93 -3.66 -3.50 -3.75 0.22", "O 139 (In3) 2.98 3.32 2.86 2.61 3.01 0.23", "O 102 (In2Ga) 3.05 4.51 4.27 3.94 4.48 0.22", "O 154 (InGa2) 3.05 5.54 5.72 5.34 5.90 0.64", "O 175 (In2Ga) 3.06 5.96 6.10 5.73 6.35 0.34", "Ga 70 (4 O) 3.17 25.7 27.0 27.1 28.0 0.40", "Ga 49 (4 O, was 5 O) 3.22 -22.4 -17.9 -17.8 -18.6 0.97", "O 121 (In4) 3.23 1.54 2.03 1.83 2.20 0.70", "O 163 (In4) 3.32 -2.42 -2.02 -2.01 -2.02 0.26", "In 31 (5 O) 3.35 285 324 321 339 0.13", "O 127 (In4) 3.50 1.97 -1.45 -1.40 -1.55 0.90", "In 1 (6 O) 3.89 -93 44 43 48 0.90"]}, "run_times": ["r²SCAN ground state, with core levels and field gradients, in VASP, 2 runs (180 atoms): 590 to 1,201 s each on 16 vCPUs (AMD EPYC, Intel Xeon).", "LAK ground state, with core levels and field gradients, in VASP (180 atoms): 1,313 s on 16 vCPUs (Intel Xeon).", "HSE06 ground state, with core levels and field gradients, in VASP (180 atoms): 3,392 s on 16 vCPUs (AMD EPYC)."]}